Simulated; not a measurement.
{"formula": "Cs2Cu2AuI6", "space_group": "C2/m", "property": "relaxed structure and formation energy", "method": {"name": "r²SCAN+rVV10", "program": "our DFT code"}, "notes": ["The values with spin–orbit coupling rest on a further run, with no atom moved and the spins started along c. All the others leave it out. In our tests on six compounds, our DFT code and VASP differed by 0.01 eV per atom on average in the coupling's effect on the formation energy.", "The hull is built from a list of measured and predicted phases of these elements, in the same method. Most of those were relaxed by a learned potential and then loosely by DFT, which in a few left the potential's cell as it was.", "In our tests the cohesive energies of 22 transition metals missed by 0.4 eV per atom on average, and a compound carries its elements' errors in proportion.", "A label such as I1 counts that element's sites, in the structure's order.", "The formation energy is relative to bcc Cs, fcc Cu, fcc Au and solid I₂.", "Our list of phases has no other structure of this formula, so none was compared.", "r²SCAN binds monovalent Cu in halides too weakly against divalent Cu and the metal, by 0.3 to 0.5 eV for each Cu atom in our tests against measurement. So it makes the real CuCl, CuBr and CuI unstable, and halides with less Cu too stable.", "Its gap is called direct or indirect in the zone of the magnetic cell, which is twice as large as the crystal's primitive cell and folds its bands.", "r²SCAN+rVV10 can choose the wrong magnetic order, or give one to a crystal that really has none."], "caution": "Some of these results are doubtful; see the notes after them.", "values": {"formation_energy_eV_per_atom": -0.713, "energy_above_hull_meV_per_atom": 64, "cohesive_energy_eV_per_atom": 2.75, "band_gap_eV": 0.14, "gap_is_direct": false, "least_direct_gap_eV": 0.21, "density_g_per_cm3": 5.47, "volume_Å3_per_atom": 37.31, "magnetic_order": "antiferromagnetic", "kind_of_order_is_decided_in_this_method": true, "net_moment_μB_per_formula_unit": 0.0, "formation_energy_with_spin_orbit_eV_per_atom": -0.698, "band_gap_with_spin_orbit_eV": 0.15, "dimensions_of_bonding": 3, "is_polar": false, "nearest_neighbours_Å": {"Cu–I": 2.5, "Au–I": 2.77, "Cs–Au": 3.68}, "neighbours": {"Cs": "1 Au at 3.68 Å and 8 I at 3.85 to 4.11 Å [4 more I at 4.54 to 4.67 Å]", "Cu": "3 I (1 at 2.50 and 2 at 2.53 Å) and 1 Cu at 2.85 Å [CuI₃, with angles of 106 and 126°]", "Au": "4 I at 2.77 Å and 2 Cs at 3.68 Å [AuI₄ square]", "I1": "1 Cu at 2.50 Å and 4 Cs (1 at 3.85, 1 at 3.92 and 2 at 3.94 Å)", "I2": "1 Cu at 2.53 Å, 1 Au at 2.77 Å (Cu–I–Au 114°) and 2 Cs at 3.98 and 4.11 Å"}, "lowest_mixture_of_other_formulas": [{"formula": "Cu3I4", "space_group": "P-43m", "share_of_atoms": 0.424, "formation_energy_eV_per_atom": -0.217, "structure_is_from": "OQMD"}, {"formula": "CsAuI3", "space_group": "I4/mmm", "share_of_atoms": 0.303, "formation_energy_eV_per_atom": -0.82, "structure_is_from": "the Materials Project"}, {"formula": "CsI", "space_group": "Pm-3m", "share_of_atoms": 0.242, "formation_energy_eV_per_atom": -1.802, "structure_is_from": "the Materials Project"}, {"formula": "Au", "share_of_atoms": 0.03}], "energy_above_that_mixture_meV_per_atom": 64}, "structure": {"cell": {"a": 15.382, "b": 7.865, "c": 6.825, "beta": 96.3}, "sites": [["Cs", "4i", 0.1924, 0, 0.7238], ["Cu", "4i", 0.4773, 0, 0.2918], ["Au", "2a", 0, 0, 0], ["I", "4i", 0.3139, 0, 0.2478], ["I", "8j", 0.0739, 0.2442, 0.259]], "relaxed_in": "r²SCAN+rVV10", "before_relaxation": {"source": "a calculated one from the Alexandria database", "space_group": "C2/m", "cell": {"a": 15.714, "b": 7.935, "c": 7.85, "beta": 105.4}, "sites": [["Cs", "4i", 0.2011, 0, 0.7025], ["Cu", "4i", 0.4505, 0, 0.2517], ["Au", "2a", 0, 0, 0], ["I", "4i", 0.2885, 0, 0.2251], ["I", "8j", 0.0509, 0.2458, 0.2647]]}}, "notes_on_the_results": {"notes": ["DFT reaches this structure both by itself and after a learned potential has taken the relaxation's first steps. No distortion of lower symmetry was looked for, except any that an order of spins or orbitals brings, so the crystal may be unstable against one.", "The crystal's relaxation moved far from the starting structure.", "Through its 3 I, Cu shares corners with 2 Au. Through its 4 I, Au shares corners with 4 Cu. That count leaves out Cs.", "Spin–orbit coupling changes the gap by at most a third, and on average narrows the direct gaps by under a third of the least one, so the bands are taken not to be inverted by it. Its band edges weren't searched for again with spin–orbit coupling, so its gap with that may be too wide.", "In r²SCAN+rVV10, a gap as narrow as this crystal's is often half the real one, or less."], "on_the_method": {"known_error": "On compounds with a large volume per atom in our tests, it missed measured formation enthalpies by 0.06 eV per atom and volumes by 1.7% on average. Its competing phases and elements may have used any of our builds. Put on one zero, their energies agreed within 0.13 meV per atom in nine of ten, but about one magnetic run in fifty ended in another state."}}, "run_times": {"relaxation_and_ground_state": ["The learned potential PET-MAD, first guess at the structure, which DFT may not use (11 atoms): 11 s on 4 vCPUs (AMD EPYC).", "Our DFT code, r²SCAN+rVV10 single point, 6 runs (11 atoms): from 15 s (48 k-points, light settings) to 26 s (24 k-points, spin-polarised) on 4 vCPUs (Intel Xeon), summing to 1.9 min.", "Our DFT code, r²SCAN+rVV10 single point, 14 runs (light settings): from 5 s (11 atoms, 48 k-points, spin-polarised) to 47 s (22 atoms, 30 k-points, spin-polarised) on 16 vCPUs, summing to 4.8 min.", "Our DFT code, r²SCAN+rVV10 relaxation, 7 runs: from 5 s (11 atoms, 48 k-points, 2 steps) to 3.2 min (22 atoms, 128 k-points, spin-polarised, 4 steps) on 16 vCPUs, summing to 9.6 min.", "Our DFT code, r²SCAN+rVV10 relaxation (22 atoms, 60 k-points, spin-polarised, 4 steps): 11 min on 32 vCPUs (Intel Xeon).", "Our DFT code, r²SCAN+rVV10 single point (22 atoms, 60 k-points, spin-polarised): 5.0 min on 32 vCPUs (Intel Xeon).", "Our DFT code, r²SCAN+rVV10 single point with band energies, 4 runs (22 atoms, spin-polarised): from 49 s (18 k-points, bands at 13 k-points) to 4.0 min (128 k-points, bands at 67 k-points) on 16 vCPUs, summing to 11 min.", "Our DFT code, r²SCAN+rVV10+SOC single point with band energies (22 atoms, 18 k-points, bands at 13 k-points): 2.9 min on 16 vCPUs (Intel Xeon).", "Together these used 16 vCPU-hours."]}}